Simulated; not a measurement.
{"formula": "Bi2Mo3O12", "space_group": "P2_1/c", "property": "relaxed structure and ground state", "method": {"name": "LDA", "program": "dft", "in_general": "The crystal is relaxed with density functional theory in a plane-wave PAW code, using LDA, the local density approximation, with spin. DFT starts from a learned potential's guess (PET-MAD or PET-OMat) where that lies near the starting structure, and from the starting structure too where the guess goes far. A few collinear magnetic orders are tried wherever a moment survives, and the relaxation keeps the starting symmetry unless such an order lowers it. All this is at 0 K, for perfectly ordered crystals, without zero-point energy, spin–orbit coupling, a Hubbard U or long-range dispersion forces.", "caveats": ["Spin–orbit coupling, which is left out, may narrow this gap. In our tests on 266 insulators with bismuth, pooled over methods from PBE and r²SCAN to hybrids and G₀W₀, it took 0.45 eV off the gap in the median, and up to 1.7.", "Its PAW files were made for PBE, and in tests two programs' LDA formation energies typically differed by 0.01 eV per atom, and by 0.02 in oxides."]}, "structure": {"cell": {"a": 7.618, "b": 11.126, "c": 11.775, "beta": 115.5}, "sites": [["Bi", "4e", 0.0927, 0.1275, 0.4253], ["Bi", "4e", 0.2691, 0.6296, 0.765], ["Mo", "4e", 0.0454, 0.612, 0.4185], ["Mo", "4e", 0.255, 0.1303, 0.7996], ["Mo", "4e", 0.4221, 0.6549, 0.1049], ["O", "4e", 0.0381, 0.2089, 0.7949], ["O", "4e", 0.0651, 0.0519, 0.2427], ["O", "4e", 0.1301, 0.2124, 0.0825], ["O", "4e", 0.131, 0.5482, 0.5799], ["O", "4e", 0.1503, 0.0544, 0.6543], ["O", "4e", 0.2233, 0.6953, 0.1497], ["O", "4e", 0.2392, 0.7081, 0.4402], ["O", "4e", 0.2953, 0.5571, 0.9755], ["O", "4e", 0.2917, 0.0233, 0.9115], ["O", "4e", 0.3729, 0.2132, 0.4289], ["O", "4e", 0.4514, 0.0519, 0.2799], ["O", "4e", 0.4878, 0.1804, 0.7988]], "relaxed_in": "LDA", "starting_structure": "a calculated one from the Materials Project", "before_relaxation": {"space_group": "P2_1/c", "cell": {"a": 7.695, "b": 11.408, "c": 11.848, "beta": 114.31}, "sites": [["Bi", "4e", 0.093, 0.1293, 0.4224], ["Bi", "4e", 0.2611, 0.6328, 0.7582], ["Mo", "4e", 0.0477, 0.6154, 0.4189], ["Mo", "4e", 0.2594, 0.1318, 0.7952], ["Mo", "4e", 0.4239, 0.6484, 0.1069], ["O", "4e", 0.0471, 0.2075, 0.8012], ["O", "4e", 0.059, 0.0517, 0.2384], ["O", "4e", 0.1244, 0.2119, 0.0769], ["O", "4e", 0.1421, 0.5485, 0.5752], ["O", "4e", 0.1526, 0.0575, 0.6535], ["O", "4e", 0.22, 0.6961, 0.1464], ["O", "4e", 0.2328, 0.7074, 0.4279], ["O", "4e", 0.297, 0.5578, 0.9777], ["O", "4e", 0.3105, 0.0272, 0.9056], ["O", "4e", 0.3785, 0.2068, 0.4307], ["O", "4e", 0.4579, 0.0479, 0.2802], ["O", "4e", 0.4831, 0.1889, 0.7897]]}}, "values": {"volume_Å3_per_atom": 13.25, "density_g_per_cm3": 6.62, "formation_energy_eV_per_atom": -2.057, "band_gap_eV": 2.25, "least_direct_gap_eV": 2.29, "magnetic_order": "none"}, "notes_on_the_results": {"notes": ["Relaxed Bi₂Mo₃O₁₂: space group P2_1/c, 68 atoms in the primitive cell, 13.25 Å³ per atom, 6.62 g/cm³", "Neighbours: Bi1 and Bi2 have 8 O at 2.17 to 2.82 Å. Mo1 has 6 O (4 at 1.74 to 1.86 and 2 at 2.24 to 2.44 Å) [1 more O at 3.05 Å]. Mo2 has 5 O (4 at 1.71 to 1.86 and 1 at 2.23 Å) [distorted MoO₅ square pyramid; 1 more O at 2.90 Å]. Mo3 has 6 O (5 at 1.72 to 2.11 and 1 at 2.39 Å) [MoO₆ octahedron, uneven bonds, angles 73 to 103°]. O1, O2, O6 and O8 have 1 Mo at 1.78 to 1.86 Å and 2 Bi at 2.23 to 2.53 Å. O3 and O11 have 1 Mo at 1.72 to 1.74 Å and 1 Bi at 2.41 to 2.49 Å (Mo–O–Bi 128 to 136°). O4, O10 and O12 have 2 Mo (1 at 1.86 to 1.89 and 1 at 2.11 to 2.24 Å) and 1 Bi at 2.17 to 2.35 Å. O5 has 1 Mo at 1.76 Å and 2 Bi at 2.63 and 2.67 Å. O7 has 2 Mo at 1.75 and 2.39 Å (132° apart) and 1 Bi at 2.82 Å. O9 has 2 Mo at 1.71 and 2.44 Å (126° apart). The shortest Mo–Mo distance is 3.26 Å, Bi–Mo 3.54 Å and Bi–Bi 3.82 Å.", "DFT ends in this structure both from the starting structure and from a learned potential's guess.", "Formation energy: −2.057 eV per atom, from rhombohedral Bi (space group R-3m), bcc Mo (space group Im-3m) and O₂ molecules.", "Magnetism: no moments survive from a start with parallel spins.", "Band gap (LDA): 2.25 eV, indirect, from a point near k = (0.13, 0, 0.33) to Γ. At their nearest, the two edges' k-points lie 0.27 Å⁻¹ apart. The least direct gap is 2.29 eV, at a point near k = (0.11, 0, 0.22). Spin–orbit coupling, which is left out, may narrow this gap. In our tests on 266 insulators with bismuth, pooled over methods from PBE and r²SCAN to hybrids and G₀W₀, it took 0.45 eV off the gap in the median, and up to 1.7. Here k is in the reciprocal axes of the conventional cell."]}, "run_times": {"this_calculation": ["The learned potential PET-MAD, first guess at the structure, which DFT may not use (68 atoms): 33 s on 4 vCPUs (AMD EPYC).", "LDA single point, 3 runs (68 atoms): from 19 s to 40 s (both of those: 12 k-points, spin-polarised) on 16 vCPUs, summing to 87 s.", "LDA relaxation, 3 runs (68 atoms): from 19 s (12 k-points, 2 steps) to 80 s (12 k-points, 13 steps) on 16 vCPUs, summing to 2.0 min.", "LDA single point with band energies, 2 runs (68 atoms, 12 k-points): 53 s (bands at 17 k-points) and 55 s (bands at 55 k-points) on 16 vCPUs (Intel Xeon).", "Together these used 87 vCPU-minutes."]}}